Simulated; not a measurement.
{"material": "amorphous Ge₁₈As₁₁Te₅₃Se₁₈", "family": "selector and phase-change alloys", "design": {"base": "Te", "second": "Ge", "second_percent": 18, "third": "As", "third_percent": 11, "fourth": "Se", "fourth_percent": 18}, "nominal_atomic_percent": {"As": 11.0, "Ge": 18.0, "Se": 18.0, "Te": 53.0}, "method": "One cell of this glass, which learned potentials quenched from the melt and DFT then relaxed. One cell's values scatter about the glass's. The melts were cooled under a load, which was chosen to bring six trial glasses near their measured densities. So fast a quench leaves more disorder than a real glass has, and the composition may really crystallise or unmix. VASP then calculated the cells in r²SCAN+rVV10 at one k-point, without spin. A cell counts as relaxed if no force is over 0.15 eV/Å. A learned potential proposes how the ions follow a strain or a field, and directions in which it slides are pinned. That can leave one cell's modulus a fifth too high. The moduli are Voigt's averages, an upper bound. Neighbours are counted within 0.4 Å of the sum of their covalent radii but not across four-membered rings, and their means are over the atoms. The mean bond length averages each kind of bond's median. The formation energy is from the elements' crystals and molecules, whose runs had their own cutoff and k-meshes, with no correction. The electrons' responses are plain r²SCAN's. The spectrum is of independent electrons on a finer mesh, with the empty bands raised by HSE06's shift. Tauc's line is fitted where α is 100,000 to 400,000 per cm. The index is at 1550 nm, from that spectrum alone. The index leaves out the defects' absorption, below the Tauc gap or under 0.25 eV in r²SCAN. A nearly gapless cell's index can be a fifth from the others'.", "check_against_measurements": {"summary": "Against measurements on chalcogenide films and glasses, this method's mean error, and its root-mean-square error in a change, were: density 3% low and 4% (32 cases, and 1 with no value); Young's modulus 14% low and 20% (32 cases); index 7% high and 11% (18 cases); dielectric constant κ 4% high and 24% (8 cases, and 2 with no value); Tauc gap 22% low and 29% (27 cases). Over amorphous materials of all sorts, they were 1% high and 2% for 50 bond lengths, and 1% high and 13% for 53 coordination numbers. Between like materials the Tauc gap did no better than predicting no change. There were too few cases to judge dielectric constant κ. No formation energy or thermal conductivity was compared.", "properties": {"density": {"bar": "met", "least_change_taken_as_resolved": "10%"}, "Young's modulus": {"bar": "missed, with an error in a change of 20%, against a bar of 13% and 44% for predicting no change", "least_change_taken_as_resolved": "22%"}, "refractive index": {"bar": "missed, with an error in a change of 11%, against a bar of 3.5% and 22% for predicting no change", "least_change_taken_as_resolved": "13%"}, "mean bond length": {"bar": "missed, with an error in a change of 2.7% among films, against a bar of 2% and 22% for predicting no change", "least_change_taken_as_resolved": "4%"}, "mean coordination number": {"bar": "missed, with an error in a change of 13% (15% among films), against a bar of 10% and 69% for predicting no change", "least_change_taken_as_resolved": "17%"}}, "failed": {"Tauc gap, between like materials": "an error in a change of 29%, against a bar of 9% and 24% for predicting no change"}}, "atoms_in_the_cell": {"As": 10, "Ge": 18, "Se": 18, "Te": 52}, "density_g_per_cm3": 5.226, "youngs_modulus_gpa": 19.144, "mean_coordination": 2.551, "mean_bond_length_angstrom": 2.627, "formation_energy_ev_per_atom": 0.03, "bulk_modulus_gpa": 16.363, "shear_modulus_gpa": 7.335, "failures": [], "structure_from_the_learned_potential": {"cubic_cell_side_angstrom": 14.666, "positions_angstrom": {"As": [[12.419, 13.352, 9.156], [14.158, 1.728, 3.628], [11.9, 4.979, 1.234], [4.885, 13.508, 6.456], [13.639, 1.326, 11.015], [5.779, 12.189, 1.776], [5.721, 13.94, 12.009], [14.356, 4.64, 1.398], [1.913, 8.991, 10.709], [5.149, 11.154, 9.355]], "Ge": [[13.045, 12.571, 3.687], [13.851, 11.029, 6.551], [14.447, 9.756, 9.775], [12.741, 7.909, 14.118], [10.05, 5.861, 12.334], [1.247, 8.895, 1.348], [12.104, 4.206, 9.745], [7.978, 1.789, 4.852], [9.279, 1.865, 2.648], [11.621, 13.843, 0.157], [5.333, 1.525, 10.971], [1.578, 13.887, 5.073], [9.931, 3.041, 10.094], [9.927, 4.578, 4.814], [8.003, 0.325, 8.294], [9.696, 6.938, 8.513], [12.999, 11.387, 12.73], [0.098, 11.07, 0.714]], "Se": [[8.249, 14.341, 6.002], [12.618, 9.516, 11.325], [14.033, 3.686, 11.04], [11.617, 6.477, 10.343], [13.101, 10.321, 4.216], [12.46, 10.586, 0.294], [11.18, 2.864, 3.807], [10.157, 1.372, 8.435], [2.67, 14.109, 7.168], [12.305, 5.364, 13.527], [8.101, 3.667, 1.584], [8.339, 3.67, 6.308], [0.65, 11.821, 13.166], [13.891, 13.842, 5.566], [11.654, 13.206, 12.247], [0.096, 13.081, 2.022], [3.959, 5.125, 7.863], [1.819, 1.23, 3.79]], "Te": [[6.416, 6.814, 13.406], [5.823, 1.76, 8.427], [14.281, 1.992, 0.909], [4.826, 14.473, 3.986], [12.279, 7.444, 2.171], [12.77, 3.899, 7.261], [9.158, 1.77, 12.24], [1.291, 0.739, 12.182], [5.103, 6.791, 9.465], [6.722, 3.396, 12.251], [7.867, 12.945, 9.825], [3.789, 10.393, 13.719], [11.435, 6.211, 6.2], [7.558, 14.161, 1.645], [3.033, 9.694, 8.438], [3.796, 9.212, 1.678], [0.83, 7.552, 13.899], [9.058, 13.46, 14.053], [8.203, 4.926, 9.479], [7.242, 10.815, 3.55], [4.918, 5.667, 1.442], [7.437, 7.633, 6.45], [4.171, 5.306, 4.175], [0.181, 12.301, 9.403], [5.421, 2.313, 4.848], [4.49, 11.05, 5.513], [9.493, 8.29, 4.715], [13.687, 8.462, 7.671], [2.358, 11.747, 3.79], [2.852, 2.421, 10.643], [11.679, 1.893, 14.388], [10.674, 13.455, 3.157], [13.956, 0.865, 8.431], [8.455, 8.338, 0.715], [3.459, 3.77, 0.187], [1.201, 6.465, 10.339], [14.597, 4.34, 3.99], [9.671, 10.855, 2.198], [3.691, 12.759, 10.863], [8.632, 5.904, 2.963], [3.14, 7.834, 4.559], [4.489, 5.445, 11.898], [0.47, 7.566, 3.473], [6.014, 9.372, 11.275], [1.638, 6.346, 7.658], [9.898, 8.57, 13.082], [4.022, 14.434, 14.153], [8.598, 9.297, 10.111], [5.431, 1.701, 0.805], [7.707, 10.175, 7.581], [6.416, 11.139, 14.129], [11.389, 11.921, 7.295]]}}, "structure_relaxed_by_dft": {"cubic_cell_side_angstrom": 14.757, "positions_angstrom": {"As": [[12.603, 13.395, 9.373], [14.199, 1.74, 3.74], [11.939, 4.966, 1.287], [4.909, 13.617, 6.447], [13.579, 1.438, 11.046], [5.809, 12.416, 1.689], [5.676, 13.988, 12.052], [14.422, 4.651, 1.475], [1.993, 9.047, 10.739], [5.186, 11.266, 9.357]], "Ge": [[13.125, 12.516, 3.768], [13.677, 11.057, 6.725], [14.617, 9.841, 9.84], [12.962, 7.805, 14.09], [10.078, 5.866, 12.564], [1.336, 8.777, 1.329], [12.064, 4.281, 9.726], [8.139, 1.786, 4.866], [9.538, 1.966, 2.62], [11.647, 13.927, 0.333], [5.226, 1.451, 10.966], [1.54, 13.903, 5.121], [9.987, 2.934, 10.209], [9.936, 4.754, 4.849], [7.987, 0.294, 8.367], [9.482, 6.781, 8.76], [13.256, 11.446, 12.895], [0.215, 10.978, 0.766]], "Se": [[8.208, 14.386, 6.079], [12.696, 9.788, 11.301], [14.031, 3.795, 11.002], [11.452, 6.54, 10.438], [13.04, 10.285, 4.422], [12.672, 10.467, 0.277], [11.32, 3.082, 3.887], [10.177, 1.257, 8.543], [2.664, 14.154, 7.194], [12.372, 5.248, 13.633], [8.313, 3.742, 1.527], [8.405, 3.738, 6.336], [0.844, 11.732, 13.325], [13.934, 13.843, 5.61], [12.083, 13.443, 12.612], [14.752, 13.04, 2.056], [4.186, 4.879, 8.152], [1.776, 1.187, 3.89]], "Te": [[6.512, 6.946, 13.484], [5.793, 1.726, 8.443], [14.387, 1.947, 1.039], [4.86, 14.65, 3.994], [12.395, 7.508, 2.024], [12.889, 4.287, 7.28], [9.262, 1.667, 12.404], [1.118, 0.761, 12.238], [5.224, 6.93, 9.426], [6.786, 3.306, 12.325], [7.747, 13.085, 10.057], [4.052, 10.206, 13.741], [11.338, 6.52, 6.217], [7.568, 14.412, 1.647], [2.992, 9.894, 8.452], [3.842, 9.199, 1.856], [0.99, 7.464, 13.918], [9.133, 13.547, 14.248], [7.989, 4.647, 9.82], [7.268, 11.06, 3.479], [5.065, 5.737, 1.364], [7.276, 7.877, 6.226], [4.181, 5.372, 4.036], [0.276, 12.358, 9.273], [5.58, 2.401, 4.769], [4.522, 11.172, 5.519], [9.501, 8.421, 4.69], [13.824, 8.541, 7.743], [2.381, 11.812, 3.79], [2.794, 2.518, 10.869], [11.787, 1.85, 14.644], [10.738, 13.424, 3.39], [13.756, 0.92, 8.47], [8.369, 8.573, 0.605], [3.484, 4.056, 14.624], [1.245, 6.506, 10.374], [0.062, 4.321, 4.038], [9.759, 11.005, 2.173], [3.673, 12.777, 10.893], [8.712, 6.013, 2.87], [3.156, 7.897, 4.498], [4.615, 5.55, 11.884], [0.421, 7.526, 3.441], [6.15, 9.459, 11.247], [1.838, 5.877, 7.799], [10.077, 8.589, 13.222], [3.914, 14.629, 14.199], [8.797, 9.322, 9.977], [5.431, 1.933, 0.41], [7.748, 10.251, 7.551], [6.535, 11.251, 14.187], [11.317, 12.123, 7.543]]}}, "run_times": ["melt and quench on a learned NEP in LAMMPS, and an anneal on PET-MAD-S 1.6, 6 runs (98 to 102 atoms): 779 to 1,312 s each on 4 vCPUs (AMD EPYC).", "r²SCAN+rVV10 relaxation in VASP, 6 runs (98 to 102 atoms): 653 to 2,266 s each on 16 vCPUs (AMD EPYC, Intel Xeon).", "r²SCAN response to a field in VASP, with no result, 2 runs: 5,026 to 12,415 s each on 16 vCPUs (AMD EPYC, Intel Xeon).", "r²SCAN+rVV10 elastic constants in VASP, 6 runs (98 to 102 atoms): 843 to 1,527 s each on 16 vCPUs (AMD EPYC, Intel Xeon).", "HSE06 levels in VASP, 4 runs (98 to 102 atoms): 166 to 310 s each on 16 vCPUs (AMD EPYC, Intel Xeon).", "r²SCAN optical spectrum in VASP, 4 runs (98 to 102 atoms): 466 to 955 s each on 16 vCPUs (AMD EPYC, Intel Xeon).", "r²SCAN response to a field in VASP, 2 runs (98 to 102 atoms): 1,123 to 3,655 s each on 16 vCPUs (AMD EPYC, Intel Xeon).", "r²SCAN+rVV10 force constants in VASP, 2 runs (98 to 102 atoms): 541 to 807 s each on 16 vCPUs (AMD EPYC, Intel Xeon)."]}